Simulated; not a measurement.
{"formula": "V5Mn4Ir", "space_group": "P4/mmm", "property": "plasma frequency and Fermi velocity", "method": {"name": "r²SCAN", "program": "The DFT code and BoltzTraP2 26.3.1", "known_error": "In our tests on 28 metals, its plasma frequencies missed the measured ones by 13% in the median and were mostly too high, most of all in the magnets Fe and FeSn, at 1.7 and 2.6 times the measured."}, "notes": ["BoltzTraP2 interpolated the bands from 2484 irreducible k-points. The sums over the Fermi surface are at 300 K, without spin–orbit coupling. The plasma frequency is Drude's, unscreened. All electrons are taken to have one mean free path λ, which isn't calculated. Correlations that make electrons heavier are left out.", "These are the figures of the magnetic order that is given, and can change much with that order.", "The remaining notes are on the crystal's structure and ground state.", "r²SCAN can give a metal moments that are too large, or that the real one lacks, and can choose the wrong order.", "r²SCAN's large moments on V made several metals' volumes over 5% too large in our tests."], "structure": {"cell": {"a": 2.97, "c": 15.245}, "sites": [["V", "1a", 0, 0, 0], ["V", "2g", 0, 0, 0.1977], ["V", "2g", 0, 0, 0.3943], ["Mn", "2h", 0.5, 0.5, 0.0985], ["Mn", "2h", 0.5, 0.5, 0.2949], ["Ir", "1d", 0.5, 0.5, 0.5]], "relaxed_in": "r²SCAN", "starting_structure": "a calculated one from the Alexandria database"}, "values": {"plasma_frequency_eV": 4.03, "rms_fermi_velocity_1e5_m_per_s": 3.8, "resistivity_times_mean_free_path_1e-16_ohm_m2": 13.4, "lowest_plasma_frequency_eV": 3.75, "highest_plasma_frequency_eV": 4.54, "resistivity_times_mean_free_path_along_best_axis_1e-16_ohm_m2": 13.1, "resistivity_times_mean_free_path_along_worst_axis_1e-16_ohm_m2": 13.6, "spin_polarisation_of_current_percent": -66}, "ground_state": {"method": "r²SCAN", "program": "dft", "energy_above_hull_meV_per_atom": 61, "magnetic_order": "ferrimagnetic"}, "notes_on_the_results": {"notes": ["The plasma frequency is 3.75 eV in the ab plane and 4.54 along c, with a root mean square of 4.03.", "The resistivity times λ is 13.6 × 10⁻¹⁶ Ω m² in the ab plane and 13.1 along c, with a harmonic mean of 13.4.", "The mean plasma frequency is 1.67 eV for the majority spin and 3.67 eV for the minority spin, which add in squares. In these sums the two spins have 0.30 and 0.28 states per eV and atom, with root-mean-square velocities of 2.19 and 4.98 × 10⁵ m/s. With one relaxation time, the current's spin polarisation is 66%, in favour of the minority spin."]}, "run_times": {"this_property": ["r²SCAN single point with band energies, 14 runs (10 atoms, 676 k-points, spin-polarised): from 13 s (bands at 70 k-points) to 42 s (bands at 320 k-points) on 16 vCPUs (AMD EPYC), summing to 6.5 min.", "BoltzTraP2, band interpolation and Boltzmann transport, 5 runs (10 atoms, 18 bands): from 7 s (156 irreducible k-points) to 59 s (2,484 irreducible k-points) on 4 vCPUs (AMD EPYC), summing to 96 s.", "Together these used 1.8 vCPU-hours."]}}